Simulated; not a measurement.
{"formula": "PdCl2", "space_group": "P2_1/c", "property": "one free layer's structure and bands, and the energy to peel it off the crystal", "method": {"name": "r²SCAN+rVV10, with HSE06 for the gap that is marked so", "program": "dft", "known_error": "In our tests its exfoliation energies lay within the wide scatter of measurements for three crystals and 35% under the one measurement for a fourth, the gaps of 11 monolayers were on average a fifth narrower than tunnelling spectra give on a substrate (which itself narrows them), and the ionisation energies of three dichalcogenides were within 0.15 eV of the usual values on a substrate, so that with the narrow gaps their affinities came out 0.4 to 0.6 eV too large, while wide-gap BN's ionisation energy was 1.5 eV too small. Those tests were all without HSE06."}, "notes": ["X lies along the layer's a, and Y along its b.", "The layer's values leave out spin–orbit coupling.", "The shortest contact between the crystal's layers is Cl–Cl.", "The layer was relaxed with about 14 Å of vacuum between its images, keeping its symmetry, and wasn't tested for distortions or unstable vibrations. Its cell is converged to about 0.3% by its stress, with any steps made between relaxations in fixed cells.", "The space group and the ground state are the bulk crystal's, as are the sizes of the errors in the later notes, though their warnings about the method hold for the layer too."], "caution": "Some of these results are doubtful; see the notes after them.", "values": {"exfoliation_energy_meV_per_Å2": 17.2, "exfoliation_energy_meV_per_atom": 71, "layer_band_gap_eV": 1.2, "layer_gap_is_direct": false, "layer_least_direct_gap_eV": 1.47, "layer_valence_top_at": "Γ", "layer_conduction_bottom_at": "a point 0.9 of the way from Γ to Y", "layer_band_gap_hse06_eV": 2.53, "layer_ionisation_energy_eV": 6.69, "layer_electron_affinity_eV": 5.49, "layer_magnetic_order": "none", "layer_thickness_between_outermost_nuclei_Å": 2.74, "layer_strain_when_freed_percent": {"least": -1.2, "greatest": -0.3}, "layer_spacing_in_the_crystal_Å": 5.26, "shortest_contact_between_layers_Å": 3.53}, "structure": {"free_layer": {"layer_group_in_its_standard_setting": "p2_1/b11", "cell": {"a": 3.786, "b": 6.433, "gamma": 90.0}, "columns": ["element", "x", "y", "height_Å"], "atoms": [["Pd", 0.0, 0.0, 0.0], ["Pd", 0.5, 0.5, 0.0], ["Cl", 0.245, 0.7483, -1.37], ["Cl", 0.255, 0.2483, -1.37], ["Cl", 0.745, 0.7517, 1.37], ["Cl", 0.755, 0.2517, 1.37]], "relaxed_in": "r²SCAN+rVV10"}, "bulk_crystal": {"cell": {"a": 5.518, "b": 3.83, "c": 6.456, "beta": 107.63}, "sites": [["Pd", "2a", 0, 0, 0], ["Cl", "4e", 0.2575, 0.243, 0.8145]], "relaxed_in": "r²SCAN+rVV10", "starting_structure": "a calculated one from the Materials Project"}}, "ground_state": {"method": "r²SCAN+rVV10", "program": "dft", "energy_above_hull_meV_per_atom": 0, "magnetic_order": "none"}, "notes_on_the_results": {"notes": ["Where the edges lie is less sure than the gap, since other valleys may come close.", "In HSE06, by the DFT code, at the same positions and without spin–orbit coupling, the layer's gap is 2.53 eV, indirect by 0.28 eV. The crystal's gap in HSE06 is 2.09 eV.", "The remaining notes are on the crystal's structure and ground state.", "In our tests on compounds of Rh, Ir, Pd, Pt or Au with oxygen or a halogen, so narrow a gap in r²SCAN+rVV10 was typically 45 to 65% narrower than HSE06's, which may itself be too wide."]}, "run_times": {"this_property": ["r²SCAN+rVV10 single point, 6 runs (6 atoms): from 7 s (24 k-points, cell with vacuum) to 12 s (280 k-points) on 4 vCPUs (AMD EPYC), summing to 56 s.", "r²SCAN+rVV10 single point (6 atoms, 280 k-points): 10 s on 16 vCPUs (AMD EPYC).", "r²SCAN+rVV10 relaxation in a fixed cell, 4 runs (6 atoms, 40 k-points, cell with vacuum, 3 steps): 6 to 7 s each on 16 vCPUs (AMD EPYC), summing to 25 s.", "r²SCAN+rVV10 single point with band energies (6 atoms, 24 k-points, bands at 68 k-points, cell with vacuum): 14 s on 16 vCPUs (AMD EPYC).", "r²SCAN+rVV10 single point with band energies, 2 runs (6 atoms, 24 k-points, cell with vacuum): 8 s (bands at 10 k-points) and 10 s (bands at 40 k-points) on 4 vCPUs (AMD EPYC).", "HSE06 single point with band energies (6 atoms, 50 k-points, bands at 4 k-points): 22 s on 32 vCPUs (AMD EPYC).", "HSE06 single point with band energies (6 atoms, 120 k-points, bands at 3 k-points): 14 s on 16 vCPUs (AMD EPYC).", "Together these used 33 vCPU-minutes."]}}